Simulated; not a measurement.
{"material": "amorphous SiO₂/largely crystalline HfO₂ with an oxide layer of P, at 10.9×10¹⁴ cations/cm²", "family": "thinner and thicker dipole layers between amorphous silica and largely crystalline hafnia", "design": {"dopant": "P", "codopant": null, "share": 50, "cations": 12}, "added_cations_1e14_per_cm2": {"P": 10.88}, "method": "Learned potentials made this structure. NEP89 quenched the two films, and PET-MAD relaxed them, and then, with every mass set to 25 u, melted the middle of the stack at 5000 K, held it at 3200 K for 4.5 ps, cooled it to 1400 K in 9 ps and then to 100 K, and relaxed it. r²SCAN at 500 eV (PAW, Γ point, dipole correction) then relaxed it for up to 12 steps, towards 0.12 eV/Å. Atoms tagged 0 stayed where the potentials put them, and those tagged 2 moved as one body. The undoped stacks' and crystalline oxides' values were calculated beforehand in the DFT code, with the same PAW files. A threshold shift is the vacuum step of a blank, which is the same stack with a layer of HfO₂, less this stack's. In trials with P alone, at eight cations a cell, no chain of bonds joined the silica to the hafnia in 3 of 16 cells. The shift of such a cell is that of two separate faces with the oxide between them, and not of a bonded gate stack. The blank's layer has as many cations as this one. What HSE06 adds to the blank is taken from a blank with eight. No cell was tested for whether bonds still join the silica to the hafnia.", "check_against_measurements": "At this dose the method failed its check. With La, Al and Y, mean shifts from the blank were 0.37 V off, where predicting no shift gives 0.29, though the three came out in the measured order. From the stack with no layer, which wasn't the check's zero, they were 0.20 V off. The measured values were interpolated or scaled from other doses, and the other elements and quantities are unchecked at this one. No measured shift was compared for P.", "limits": "There is no silicon channel, gate metal or fixed charge, and the layer was put at the interface by hand. The potentials have no explicit long-range electrostatics. PET-MAD's energies favour large dipoles more than r²SCAN's do, so it probably exaggerates differences between layers. The slab's free faces can set its gap. The melt's height is fixed by an assumed volume for each oxide, which the added thickness mostly repeats.", "note": "This is one small glass. Its step scatters from glass to glass by 0.6 to 1.2 V, depending on the layer, so only the mean of many is a prediction. A state's shares are as the DFT code divides it among the atoms, and another division would give other shares.", "zero_of_the_shifts": "The blank only adds HfO₂ to HfO₂, which should shift nothing, yet its vacuum step lies 0.41 ± 0.05 V from that of the stack with no layer, for an unknown cause. So the zero of these shifts is unsure by about that much, and those from the blank were mostly more negative than the measured ones.", "threshold_shift_of_all_cells_V": {"mean": -1.039, "standard_error": 0.156, "cells": 119, "mean_from_the_stack_with_no_layer": -0.634}, "left_out_of_the_mean_because": "the gap was under 0.2 eV", "r2SCAN": {"vacuum_step_hafnia_less_silica_eV": -0.266, "slab_gap_eV": 0.005, "highest_filled_state_shares": {"O": 0.96, "Si": 0.0, "Hf": 0.01, "P": 0.03}, "lowest_empty_state_shares": {"O": 0.95, "Si": 0.0, "Hf": 0.04, "P": 0.0}, "threshold_shift_V": -1.019, "largest_force_left_eV_per_angstrom": 0.096, "dopants": {"P": {"effective_coordination_number": 3.81, "oxygen_bond_angstrom": 1.543, "share_of_its_oxygens_on_Si": 0.24, "share_of_its_oxygens_on_Hf": 0.52}}, "Si_O_Si_bridges": 43, "oxygens_on_one_Si": 10, "O_O_bonds": 0}, "structure_from_the_learned_potentials": {"cell_angstrom": [10.5, 10.5, 32.0], "elements": "O O Si Si Si Si O Si O O O Si O O O O O O O O Si Si Si Si O O O O O O O Si O O O O O O Si O Si O O O Si Si Si Si O O Si Si Si O O O Si O O O O O O Si Si Si O O O O O O Hf O O O Hf O Hf O O Hf Hf O Hf O O O O Hf O Hf Hf O O O O O O O O O O O O O O O O Hf O O Hf Hf O Hf O O O O Hf Hf Hf O Hf Hf Hf Hf O O O O O O Hf O O O O Hf Hf O O Hf O O O O O P O P O P P O P O O P O O O O O O P O O P O P O P O O P O O O O P O O O O", "tags": "010000111110011101010010010000100010011011011011111011111011000100110000112111222221222122211122112221212111111212222112121212211211222112112121111111111111111111111111111111111111111111", "positions_angstrom": [[1.488, 1.186, 6.804], [3.355, 1.431, 9.674], [5.208, 3.607, 6.148], [2.001, 6.512, 8.369], [0.108, 1.765, 7.499], [2.524, 10.424, 6.578], [0.862, 4.782, 13.044], [8.23, 3.711, 10.085], [2.198, 3.532, 11.199], [3.552, 1.642, 12.187], [7.974, 4.596, 11.374], [10.142, 4.735, 7.799], [2.964, 9.984, 8.097], [9.661, 10.447, 10.003], [4.767, 9.759, 10.226], [7.589, 0.523, 11.957], [0.076, 7.246, 5.005], [0.651, 8.644, 11.706], [6.92, 10.474, 6.017], [1.112, 0.143, 16.323], [5.449, 0.636, 6.351], [6.545, 5.991, 6.29], [4.652, 5.897, 11.603], [3.738, 6.014, 6.013], [5.057, 3.62, 7.765], [6.76, 3.606, 9.443], [7.717, 6.801, 5.534], [5.443, 2.107, 5.671], [2.614, 6.814, 5.181], [1.752, 9.341, 5.646], [1.893, 7.125, 9.873], [5.653, 4.68, 8.828], [9.348, 0.839, 6.989], [1.266, 7.563, 7.373], [9.943, 7.966, 9.396], [9.539, 5.99, 6.978], [3.376, 6.123, 7.598], [4.015, 9.724, 12.831], [10.135, 5.855, 12.955], [9.103, 8.836, 6.12], [3.905, 0.72, 13.429], [0.454, 1.911, 9.03], [10.342, 3.314, 7.018], [9.027, 2.404, 10.631], [7.329, 4.779, 12.813], [9.23, 7.217, 5.934], [2.518, 1.933, 10.989], [10.419, 8.682, 13.168], [4.816, 5.258, 10.09], [9.153, 4.482, 9.03], [10.24, 1.384, 10.37], [4.172, 0.146, 8.976], [4.885, 8.997, 11.678], [8.665, 5.394, 13.537], [10.498, 7.201, 13.796], [10.191, 6.274, 11.366], [0.454, 7.474, 10.585], [7.96, 9.428, 8.214], [1.06, 1.222, 11.308], [7.863, 8.759, 10.727], [6.523, 4.466, 5.722], [3.907, 4.44, 5.585], [3.986, 0.092, 5.831], [8.859, 9.158, 9.521], [1.427, 7.761, 5.756], [8.323, 10.082, 6.787], [5.938, 5.598, 12.566], [4.462, 7.483, 11.416], [5.176, 6.732, 5.823], [1.083, 5.178, 8.409], [6.45, 5.825, 7.941], [5.37, 0.556, 7.97], [3.934, 9.897, 22.683], [2.64, 6.354, 20.627], [7.455, 4.243, 25.173], [3.693, 9.482, 20.807], [7.712, 6.923, 22.808], [9.375, 7.953, 22.906], [7.456, 8.024, 26.552], [0.46, 6.778, 24.97], [3.956, 4.249, 25.182], [5.706, 5.36, 25.456], [3.954, 8.027, 26.558], [0.392, 5.579, 21.579], [5.706, 0.116, 25.465], [0.456, 4.248, 25.182], [9.205, 1.478, 26.945], [7.59, 1.524, 14.93], [2.204, 1.483, 26.952], [3.955, 2.779, 26.576], [5.706, 1.48, 26.942], [0.719, 7.233, 22.745], [9.389, 4.216, 21.764], [0.961, 3.095, 22.331], [2.206, 9.176, 26.989], [2.205, 3.928, 26.995], [9.586, 4.125, 19.81], [7.727, 5.374, 21.388], [9.202, 3.924, 26.994], [0.458, 9.502, 25.172], [3.948, 1.53, 24.989], [5.154, 8.254, 22.843], [2.204, 6.733, 26.936], [7.524, 9.534, 15.487], [7.454, 1.526, 24.987], [6.558, 0.823, 20.973], [9.076, 5.409, 23.428], [5.825, 5.71, 23.301], [1.622, 4.458, 17.363], [7.411, 1.25, 22.807], [9.809, 1.049, 19.27], [3.944, 6.778, 24.972], [3.875, 9.456, 18.929], [0.457, 8.025, 26.557], [5.708, 9.171, 26.984], [2.206, 0.121, 25.47], [7.456, 9.498, 25.166], [2.544, 8.179, 22.977], [6.68, 3.054, 22.688], [3.954, 9.503, 25.172], [3.974, 6.694, 22.723], [0.455, 2.778, 26.577], [5.935, 4.45, 21.576], [9.207, 6.728, 26.924], [0.362, 1.304, 22.92], [9.206, 5.359, 25.456], [2.205, 5.366, 25.461], [2.107, 4.448, 21.431], [5.731, 0.22, 23.424], [5.709, 3.925, 26.995], [2.175, 5.64, 23.336], [2.075, 0.289, 23.281], [5.704, 6.731, 26.923], [0.457, 1.53, 24.99], [7.455, 2.776, 26.573], [9.133, 2.257, 22.101], [9.201, 0.233, 23.405], [9.204, 9.169, 26.982], [4.841, 0.96, 19.136], [10.179, 4.778, 18.138], [9.207, 0.115, 25.465], [5.39, 6.373, 20.564], [7.454, 6.772, 24.968], [5.837, 2.634, 17.883], [7.679, 2.231, 18.553], [8.784, 0.648, 16.973], [3.248, 5.441, 12.3], [2.059, 2.09, 17.37], [8.625, 5.588, 17.198], [7.121, 5.855, 17.524], [0.396, 1.73, 14.392], [9.083, 1.725, 18.193], [7.321, 6.695, 18.912], [2.332, 4.156, 12.758], [2.501, 3.463, 18.075], [2.188, 3.453, 19.577], [1.156, 0.558, 14.783], [0.666, 6.385, 18.97], [6.367, 6.564, 16.491], [6.348, 2.381, 14.598], [1.904, 0.044, 18.838], [5.613, 8.438, 19.104], [5.544, 2.977, 20.111], [6.261, 0.804, 16.893], [2.547, 7.95, 18.749], [2.707, 0.673, 14.517], [7.669, 9.571, 12.08], [8.832, 9.056, 12.987], [6.819, 3.352, 13.482], [2.166, 0.537, 17.46], [5.815, 3.133, 15.772], [6.361, 7.404, 19.943], [0.91, 8.111, 20.788], [5.242, 1.486, 20.55], [3.971, 3.546, 17.796], [0.716, 9.709, 14.115], [7.494, 0.334, 16.135], [3.984, 4.578, 21.953], [6.51, 4.538, 18.04], [5.267, 1.394, 14.032], [7.251, 7.986, 21.024], [1.646, 7.242, 19.773], [6.329, 8.897, 12.484], [4.165, 1.399, 21.596], [9.812, 2.864, 17.448], [3.514, 10.477, 17.038]]}, "structure_after_r2SCAN": {"cell_angstrom": [10.5, 10.5, 32.0], "elements": "O O Si Si Si Si O Si O O O Si O O O O O O O O Si Si Si Si O O O O O O O Si O O O O O O Si O Si O O O Si Si Si Si O O Si Si Si O O O Si O O O O O O Si Si Si O O O O O O Hf O O O Hf O Hf O O Hf Hf O Hf O O O O Hf O Hf Hf O O O O O O O O O O O O O O O O Hf O O Hf Hf O Hf O O O O Hf Hf Hf O Hf Hf Hf Hf O O O O O O Hf O O O O Hf Hf O O Hf O O O O O P O P O P P O P O O P O O O O O O P O O P O P O P O O P O O O O P O O O O", "tags": "010000111110011101010010010000100010011011011011111011111011000100110000112111222221222122211122112221212111111212222112121212211211222112112121111111111111111111111111111111111111111111", "positions_angstrom": [[1.488, 1.186, 6.804], [3.352, 1.432, 9.663], [5.208, 3.607, 6.148], [2.001, 6.512, 8.369], [0.108, 1.765, 7.499], [2.524, 10.424, 6.578], [0.899, 4.731, 13.04], [8.231, 3.716, 10.071], [2.219, 3.553, 11.158], [3.546, 1.655, 12.172], [7.98, 4.621, 11.35], [10.142, 4.735, 7.799], [2.964, 9.984, 8.097], [9.676, 10.448, 9.984], [4.78, 9.773, 10.227], [7.732, 0.521, 12.028], [0.076, 7.246, 5.005], [0.657, 8.632, 11.712], [6.92, 10.474, 6.017], [1.164, 0.114, 16.332], [5.449, 0.636, 6.351], [6.545, 5.991, 6.29], [4.677, 5.911, 11.602], [3.738, 6.014, 6.013], [5.057, 3.62, 7.765], [6.758, 3.6, 9.438], [7.717, 6.801, 5.534], [5.443, 2.107, 5.671], [2.614, 6.814, 5.181], [1.752, 9.341, 5.646], [1.899, 7.129, 9.871], [5.653, 4.68, 8.828], [9.348, 0.839, 6.989], [1.266, 7.563, 7.373], [9.938, 7.957, 9.407], [9.539, 5.99, 6.978], [3.376, 6.123, 7.598], [4.012, 9.738, 12.821], [10.177, 5.814, 12.946], [9.103, 8.836, 6.12], [3.891, 0.733, 13.412], [0.453, 1.917, 9.028], [10.342, 3.314, 7.018], [9.018, 2.408, 10.617], [7.352, 4.768, 12.795], [9.23, 7.217, 5.934], [2.519, 1.941, 10.97], [10.444, 8.632, 13.184], [4.836, 5.266, 10.097], [9.151, 4.492, 9.025], [10.237, 1.39, 10.367], [4.172, 0.146, 8.976], [4.91, 9.02, 11.682], [8.698, 5.362, 13.526], [10.568, 7.145, 13.8], [10.225, 6.252, 11.367], [0.461, 7.468, 10.584], [7.96, 9.428, 8.214], [1.058, 1.249, 11.308], [7.87, 8.774, 10.737], [6.523, 4.466, 5.722], [3.907, 4.44, 5.585], [3.986, 0.092, 5.831], [8.864, 9.159, 9.522], [1.427, 7.761, 5.756], [8.323, 10.082, 6.787], [5.954, 5.585, 12.574], [4.521, 7.498, 11.425], [5.176, 6.732, 5.823], [1.083, 5.178, 8.409], [6.45, 5.825, 7.941], [5.37, 0.556, 7.97], [3.959, 9.944, 22.656], [2.7, 6.369, 20.648], [7.515, 4.247, 25.173], [3.741, 9.503, 20.787], [7.754, 6.902, 22.814], [9.422, 7.933, 22.934], [7.516, 8.028, 26.552], [0.52, 6.781, 24.97], [4.015, 4.252, 25.182], [5.766, 5.363, 25.456], [4.013, 8.03, 26.557], [0.449, 5.598, 21.614], [5.766, 0.119, 25.464], [0.515, 4.251, 25.182], [9.265, 1.482, 26.944], [7.612, 1.468, 14.849], [2.264, 1.486, 26.952], [4.015, 2.782, 26.576], [5.765, 1.484, 26.942], [0.788, 7.255, 22.775], [9.449, 4.228, 21.706], [1.042, 3.093, 22.28], [2.265, 9.179, 26.988], [2.265, 3.931, 26.995], [9.743, 4.143, 19.757], [7.769, 5.333, 21.372], [9.262, 3.927, 26.994], [0.518, 9.505, 25.172], [4.008, 1.533, 24.989], [5.203, 8.297, 22.806], [2.264, 6.736, 26.935], [7.634, 9.501, 15.5], [7.514, 1.529, 24.987], [6.671, 0.834, 20.957], [9.125, 5.408, 23.405], [5.899, 5.738, 23.284], [1.729, 4.482, 17.322], [7.495, 1.262, 22.814], [9.975, 1.154, 19.111], [4.003, 6.781, 24.971], [3.96, 9.469, 18.918], [0.517, 8.029, 26.557], [5.767, 9.175, 26.984], [2.265, 0.125, 25.47], [7.515, 9.502, 25.166], [2.602, 8.197, 22.984], [6.686, 3.028, 22.696], [4.013, 9.506, 25.172], [4.026, 6.707, 22.783], [0.515, 2.782, 26.576], [5.965, 4.432, 21.591], [9.266, 6.732, 26.924], [0.43, 1.332, 22.943], [9.265, 5.362, 25.456], [2.265, 5.369, 25.461], [2.174, 4.459, 21.405], [5.788, 0.199, 23.405], [5.768, 3.928, 26.994], [2.217, 5.66, 23.323], [2.131, 0.314, 23.279], [5.763, 6.734, 26.922], [0.517, 1.534, 24.989], [7.515, 2.78, 26.572], [9.183, 2.296, 22.133], [9.273, 0.228, 23.388], [9.264, 9.172, 26.982], [4.958, 0.944, 19.12], [10.308, 4.849, 18.104], [9.267, 0.119, 25.465], [5.441, 6.353, 20.548], [7.514, 6.775, 24.968], [5.902, 2.599, 17.842], [7.786, 2.258, 18.522], [8.876, 0.713, 16.88], [3.247, 5.477, 12.265], [2.073, 2.096, 17.363], [8.711, 5.636, 17.181], [7.22, 5.85, 17.541], [0.334, 1.656, 14.417], [9.173, 1.805, 18.051], [7.384, 6.674, 18.913], [2.379, 4.167, 12.7], [2.577, 3.458, 18.038], [2.287, 3.488, 19.538], [1.154, 0.52, 14.787], [0.749, 6.413, 18.977], [6.423, 6.548, 16.513], [6.38, 2.355, 14.548], [1.967, 0.042, 18.819], [5.676, 8.422, 19.101], [5.638, 2.979, 20.076], [6.357, 0.784, 16.876], [2.63, 7.96, 18.764], [2.695, 0.688, 14.498], [7.721, 9.565, 12.107], [8.846, 8.947, 13.006], [6.848, 3.323, 13.432], [2.226, 0.542, 17.444], [5.906, 3.113, 15.746], [6.412, 7.384, 19.945], [0.972, 8.128, 20.799], [5.359, 1.489, 20.531], [4.049, 3.492, 17.738], [0.743, 9.655, 14.135], [7.574, 0.332, 16.077], [4.028, 4.591, 21.988], [6.607, 4.517, 17.986], [5.263, 1.402, 14.014], [7.305, 7.959, 21.024], [1.728, 7.268, 19.794], [6.346, 8.962, 12.505], [4.271, 1.41, 21.569], [9.848, 2.961, 17.304], [3.586, 10.521, 17.018]]}, "run_times": ["melt and quench of 2 cells with the learned potential PET-MAD, 64 runs (186 atoms): 3,452 to 8,199 s each on 4 vCPUs (AMD EPYC, Intel Xeon).", "r²SCAN relaxation, 126 runs (186 atoms): 158 to 898 s each on 16 vCPUs (AMD EPYC, Intel Xeon).", "HSE06 single point, 4 runs (186 atoms): 742 to 1,096 s each on 16 vCPUs (AMD EPYC)."]}